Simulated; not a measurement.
{"formula": "SiSe2", "space_group": "I-42d", "property": "point defect", "of": {"defect": "Al on Si's site"}, "method": {"name": "r²SCAN+rVV10 supercell at one k-point, searched from several starting structures in PBEsol, corrected for its size, and set against HSE06's band edges", "program": "VASP 6.6.1, with our DFT code for the band edges and the permittivity, and pydefect 0.10.1 for the correction", "known_error": "Twenty-four acceptors' levels were 0.26 eV from measured ones on average, and mostly too deep, and localised holes were up to 0.8 eV too deep; formation energies were 0.5 eV off for Schottky and Frenkel pairs, nearly all in halides, and a like calculation of neutral oxygen vacancies was 0.8 eV off."}, "notes": ["Charges from +1 to −1 were calculated, in a supercell of 48 atoms whose images lie 11.6 Å apart. There, at one mean-value k-point, away from Γ, VASP relaxed nine defect structures with PBEsol, and then, with r²SCAN+rVV10, the best at each charge that the defect held. A relaxation stops, often at its first step in the second functional, once it is predicted to gain under 4 meV more in the first or 8 meV in the second, and that gain is counted. One that runs out of steps may have up to 50 meV left. The size correction (after Kumagai and Oba) uses a static permittivity of 7.8 to 8.6 by axis.", "The remaining notes are on the crystal's structure and ground state.", "The gap in r²SCAN+rVV10 is typically 20 to 30% too narrow, by our tests."], "caution": "Some of these results are doubtful; see the notes after them.", "values": {"host_band_gap_eV": 3.27, "stable_charges": [0, -1], "further_charges_may_be_stable": true, "transition_levels": [{"charges": "0/-1", "above_valence_band_eV": 0.56, "below_conduction_band_eV": 2.71}], "formation_energy_with_fermi_level_at_valence_band_top_eV": {"0": 0.92, "-1": 1.49}, "formation_energy_with_fermi_level_in_mid_gap_eV": -0.15, "growth_for_these_energies": {"favours_the_defect": "most", "chemical_potentials_from_elements_at_0_K_eV": {"Al": -2.48, "Si": -1.5}, "in_equilibrium_with": ["elemental Se", "solid Al₂Se₃ from the Materials Project"]}, "unpaired_electrons": {"0": 1, "-1": 0}, "capture_of_a_carrier": {"charge_before": 0, "captures": "electron", "zero_phonon_line_eV": 2.71, "relaxation_energy_eV": 0.23, "mean_phonon_energy_meV": 40, "huang_rhys_factor": 5.7, "classical_barrier_to_nonradiative_capture_eV": 6.74, "emission_peak_if_radiative_eV": 2.48, "emission_width_at_300_K_eV": 0.28}}, "structure": {"cell": {"a": 5.784, "c": 9.17}, "sites": [["Si", "4a", 0, 0, 0], ["Se", "8d", 0.2334, 0.25, 0.125]], "relaxed_in": "r²SCAN+rVV10", "starting_structure": "a calculated one from the Alexandria database"}, "ground_state": {"method": "r²SCAN+rVV10", "program": "our DFT code", "energy_above_hull_meV_per_atom": 0, "magnetic_order": "none"}, "notes_on_the_results": {"notes": ["Aligned by the mean electrostatic potential, HSE06's valence-band top lies 0.31 eV below r²SCAN+rVV10's, and its conduction-band bottom 0.23 eV above r²SCAN+rVV10's, whose gap is 2.74 eV with the supercell's settings. Unless it is said below, a deep level stays put while those edges move, so its depth changes by that edge's shift.", "At the level (0/−1) the hole is localised on a single Se (one with 1 Al and 1 Si neighbours), though it is at the point of spreading. Its energy is taken from the orbital that it empties, in the distorted cell with that orbital filled, since r²SCAN would spread it out, and moves with the valence-band top from r²SCAN to HSE06. It isn't known whether the defect can turn positive, since no starting structure put a second hole into the first one's distortion.", "At a charge of −1, it has 4 Se at 2.38 Å, where Si had 4 Se at 2.29 Å. At a charge of 0 the defect has the localised hole. 59% of its orbital is on one Se, with 7% on another Se nearby. The first Se's bond to Si, of 2.23 Å, lengthens by 0.11 Å, and its bond to Al, of 2.38 Å, lengthens by 0.12 Å.", "At a charge of 0 the defect can capture an electron from the conduction-band bottom, which frees 2.71 eV. The atoms then move, and give 0.23 eV to phonons, so the emission peaks at 2.48 eV. Of that relaxation, 0.07 eV is the correction for the cell's size, mostly for the ions' polarisation beyond it. The motion and its forces are only those within the cell. By the forces that set off that motion, the phonons' mean energy is 40 meV, and so the Huang–Rhys factor is 5.7. That makes the band 0.23 eV wide at half its height in the cold, and 0.28 eV at 300 K. The two states' parabolas cross 6.7 eV up, which is the classical barrier to capture without light. Any error in HSE06's gap passes into these energies. For the capture's relaxation, the trapped hole's structure was relaxed again, with a looser limit on the hole's spread, until its atoms came to rest. It then has 62% of its orbital on its two leading atoms, and is bound 0.04 eV more deeply. Its level and structure as given here, and the energy that is freed, are from before that last step. Stiff modes rule the phonons' mean energy, so the Huang–Rhys factor is a lower bound. In our tests in GaN, this method's emission peaks were 0.15 to 0.9 eV too low.", "With the Fermi level less than 1.79 eV below the conduction-band bottom its energy is below zero, so it would form until it had pushed the Fermi level back.", "Only the nearest neighbours are listed, so longer bonds may be left out. HSE06 often makes so wide a gap too narrow, by a few tenths of an eV or, in the widest, by over 2 eV, so levels may lie further from one edge or both than is given, and one just inside the true gap may be missed. The edges' error also passes into the formation energies of charged states, and of those with a shallow or localised carrier.", "Another form of this crystal is 4 meV per atom lower, so this one may be unstable to a distortion that this supercell can't hold."]}, "run_times": {"this_property": ["Our DFT code, r²SCAN single point, 2 runs (6 atoms): 6 s (75 k-points) and 8 s (245 k-points) on 4 vCPUs (AMD EPYC).", "Our DFT code, r²SCAN single point with band energies, 3 runs (6 atoms, 75 k-points): from 7 s (bands at 17 k-points) to 12 s (bands at 60 k-points) on 4 vCPUs (AMD EPYC), summing to 27 s.", "Our DFT code, HSE06 single point with band energies (6 atoms, 75 k-points, bands at 4 k-points): 46 s on 16 vCPUs (Intel Xeon).", "Our DFT code, r²SCAN single point with band energies (6 atoms, 5×5×5 k-mesh, bands at 4 k-points): 12 s on 4 vCPUs (Intel Xeon).", "Our DFT code, r²SCAN DFPT Γ-point phonons, permittivity and Born charges with their ground state (6 atoms, 5×5×5 k-mesh, further k-points of its own for the field's response): 9 s on 16 vCPUs (AMD EPYC).", "pydefect, finite-size charge corrections, 14 runs: 2 to 3 s each on 4 vCPUs (AMD EPYC), summing to 35 s.", "Its runs, timed or not, include those on the perfect crystal, and any on an element, but not those behind its hull of competing phases."]}}